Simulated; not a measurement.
{"material": "amorphous Sc₀.₇Si₀.₃O₁.₄₁N₀.₁₆ on Ge", "family": "amorphous insulators on silicon, germanium and other cubic channels", "design": {"channel": "Ge", "host": "Sc", "guest": "Si", "share": 0.3, "nitrogen": 0.1}, "what": "one periodic stack of amorphous Sc₀.₇Si₀.₃O₁.₄₁N₀.₁₆ and Ge(001), with two interfaces", "formula": "Sc38Ge88N10O90Si16", "method": "A stack is periodic, with two abrupt interfaces on Ge(001), and has no native oxide, interlayer, hydrogen or fixed charge. The insulator has just enough extra anions to take the electrons of the faces' cut bonds. The insulator was melted and quenched between the faces by the learned potential PET-MAD, with every mass set to 25 u, under restraints that keep the channel whole, its back bonds free of anions, the anions apart and the film unpolarised. Then r²SCAN relaxed it for up to about eight steps at one k-point, with the channel's inner planes held, and lined up the two sides by the potentials at their atoms. The insulator's edges are medians over 6 cells of the glass alone, which PET-MAD quenched and r²SCAN relaxed. They are from PBE0 with 1/ε∞ of exact exchange, in one snapshot of PET-MAD's zero-point and 300 K vibrations. The channel's edges are HSE06's at r²SCAN's lattice, with the valence edge raised as spin–orbit coupling raises r²SCAN's. The code is our DFT code, but for the channel's lattice and spin–orbit shift and the glass's ε∞, which are VASP's.", "check_against_measurements": {"summary": "This method failed its check, against internal photoemission from one group on 12 channels and photoemission from seven groups on silicon. Between channels, a change in the insulator's conduction edge over the channel's valence edge was 0.68 eV off (root mean square), where 0.5 was allowed and predicting no change gives 0.70. A change of insulator was 0.69 eV off for electrons, against 0.64, and 0.87 for holes, against 0.92. Without silica, both were about twice as far off as predicting no change. Against internal photoemission, the conduction edges of insulators other than silica lay 0.5 eV too low on silicon, on average, and 0.5 eV too high on germanium. Barriers for holes were 0.7 eV too high on average, and Al₂O₃'s and HfO₂'s on silicon 0.9 to 2.3 eV too high. Nine of the alloy channels weren't compared, SiGe among them. The channel's gap, which the barrier for electrons subtracts, is unchecked, as are the density, the permittivity and the bonds.", "properties": {}}, "caveats": ["The potential feels no long-range field, and it sets where the ions near the interface end up, and so the interface's dipole. Melting eight pairs again in r²SCAN moved their mean barriers by up to 0.7 eV, and the standard errors leave that out.", "A stack has a gap if r²SCAN gives it over 0.3 eV at its one k-point. The others are averaged in, and the mean is unsound if they are the majority.", "By our own rule, a cell is partly crystallised if its cations' strongest Bragg peak is over half a perfect crystal's. Glassy ones have 0.15 to 0.4 of it, and some lie between.", "The hybrid's gaps of these glasses can miss those of real films by about 2 eV either way. Silica's is 9.9 eV against a measured 8.9 (Afanas'ev and Stesmans, 2000)."], "this_stack": {"electron_barrier_ev": 2.131, "hole_barrier_ev": 3.147, "r2scan_gap_at_one_k_point_ev": 0.806}, "mean_of_all_stacks": {"electron_barrier_ev": 2.666, "hole_barrier_ev": 2.61, "percent_with_a_gap": 70.0}, "partly_crystallised": false, "strongest_bragg_peak_of_the_cations": 0.201, "mean_atom_of_the_channel_faces": {"bonds_to_insulator_anions": 2.0, "bonds_to_insulator_cations": 0.062, "bonds_along_the_face": 0.0, "share_with_under_four_bonds": 0.125}, "largest_force_left_ev_angstrom": 0.314, "quench_ps": 13.8, "structure_from_learned_potential": {"lattice_angstrom": [[11.361, 0.0, 0.0], [0.0, 11.361, 0.0], [0.0, 0.0, 32.531]], "sites_fractional": [["Ge", 0.9983, 0.9832, 0.4332], ["Ge", 0.209, 0.2062, 0.4315], ["Ge", 0.0059, 0.5219, 0.4326], ["Ge", 0.2188, 0.7433, 0.4404], ["Ge", 0.5181, 0.0368, 0.4343], ["Ge", 0.7379, 0.2368, 0.4429], ["Ge", 0.4864, 0.4791, 0.4385], ["Ge", 0.7668, 0.8219, 0.4575], ["Ge", 0.1177, 0.3733, 0.3942], ["Ge", 0.3695, 0.126, 0.3886], ["Ge", 0.1188, 0.8635, 0.3875], ["Ge", 0.3772, 0.6326, 0.4], ["Ge", 0.6294, 0.3727, 0.3949], ["Ge", 0.8735, 0.1258, 0.3959], ["Ge", 0.6362, 0.8841, 0.398], ["Ge", 0.855, 0.6467, 0.3954], ["Ge", 0.9959, 0.2488, 0.3501], ["Ge", 0.2484, 0.9938, 0.348], ["Ge", 0.993, 0.74, 0.3469], ["Ge", 0.2534, 0.5025, 0.3524], ["Ge", 0.5008, 0.2533, 0.3491], ["Ge", 0.7529, 0.0028, 0.3503], ["Ge", 0.5046, 0.7535, 0.3537], ["Ge", 0.7521, 0.5016, 0.3511], ["Ge", 0.125, 0.125, 0.3056], ["Ge", 0.375, 0.375, 0.3056], ["Ge", 0.125, 0.625, 0.3056], ["Ge", 0.375, 0.875, 0.3056], ["Ge", 0.625, 0.125, 0.3056], ["Ge", 0.875, 0.375, 0.3056], ["Ge", 0.625, 0.625, 0.3056], ["Ge", 0.875, 0.875, 0.3056], ["Ge", 0.0, 0.0, 0.2619], ["Ge", 0.25, 0.25, 0.2619], ["Ge", 0.0, 0.5, 0.2619], ["Ge", 0.25, 0.75, 0.2619], ["Ge", 0.5, 0.0, 0.2619], ["Ge", 0.75, 0.25, 0.2619], ["Ge", 0.5, 0.5, 0.2619], ["Ge", 0.75, 0.75, 0.2619], ["Ge", 0.125, 0.375, 0.2183], ["Ge", 0.375, 0.125, 0.2183], ["Ge", 0.125, 0.875, 0.2183], ["Ge", 0.375, 0.625, 0.2183], ["Ge", 0.625, 0.375, 0.2183], ["Ge", 0.875, 0.125, 0.2183], ["Ge", 0.625, 0.875, 0.2183], ["Ge", 0.875, 0.625, 0.2183], ["Ge", 0.0, 0.25, 0.1746], ["Ge", 0.25, 0.0, 0.1746], ["Ge", 0.0, 0.75, 0.1746], ["Ge", 0.25, 0.5, 0.1746], ["Ge", 0.5, 0.25, 0.1746], ["Ge", 0.75, 0.0, 0.1746], ["Ge", 0.5, 0.75, 0.1746], ["Ge", 0.75, 0.5, 0.1746], ["Ge", 0.125, 0.125, 0.131], ["Ge", 0.375, 0.375, 0.131], ["Ge", 0.125, 0.625, 0.131], ["Ge", 0.375, 0.875, 0.131], ["Ge", 0.625, 0.125, 0.131], ["Ge", 0.875, 0.375, 0.131], ["Ge", 0.625, 0.625, 0.131], ["Ge", 0.875, 0.875, 0.131], ["Ge", 0.0061, 0.0046, 0.0856], ["Ge", 0.2617, 0.2448, 0.0842], ["Ge", 0.0114, 0.4921, 0.0815], ["Ge", 0.248, 0.7499, 0.0859], ["Ge", 0.505, 0.9951, 0.0873], ["Ge", 0.7508, 0.2541, 0.0866], ["Ge", 0.505, 0.4936, 0.0844], ["Ge", 0.7583, 0.741, 0.0873], ["Ge", 0.1667, 0.3759, 0.0329], ["Ge", 0.3944, 0.1204, 0.0396], ["Ge", 0.1302, 0.8848, 0.04], ["Ge", 0.3629, 0.6086, 0.0442], ["Ge", 0.6393, 0.3728, 0.0368], ["Ge", 0.8821, 0.1367, 0.0436], ["Ge", 0.633, 0.8664, 0.0469], ["Ge", 0.8854, 0.6304, 0.0392], ["Ge", 0.9633, 0.257, 0.9838], ["Ge", 0.2908, 0.9741, 0.9949], ["Ge", 0.9701, 0.8002, 0.997], ["Ge", 0.2524, 0.5268, 0.9827], ["Ge", 0.5565, 0.2054, 0.9944], ["Ge", 0.7573, 0.9982, 0.0074], ["Ge", 0.4889, 0.7481, 0.0091], ["Ge", 0.7928, 0.4822, 0.9925], ["O", 0.7827, 0.4407, 0.6605], ["Sc", 0.1105, 0.511, 0.8398], ["O", 0.2058, 0.8458, 0.4839], ["Sc", 0.387, 0.5616, 0.8468], ["Sc", 0.8083, 0.5685, 0.5036], ["O", 0.4194, 0.1481, 0.6201], ["O", 0.734, 0.2614, 0.7163], ["Sc", 0.9074, 0.4965, 0.9075], ["Si", 0.6533, 0.5546, 0.5814], ["O", 0.7332, 0.6683, 0.4635], ["O", 0.617, 0.9273, 0.6492], ["O", 0.0854, 0.0692, 0.6121], ["O", 0.512, 0.9926, 0.7903], ["O", 0.8843, 0.702, 0.5295], ["O", 0.8555, 0.8338, 0.8542], ["Sc", 0.0282, 0.9422, 0.7566], ["O", 0.9917, 0.4756, 0.6907], ["Sc", 0.8397, 0.9166, 0.5426], ["N", 0.5102, 0.8878, 0.9061], ["O", 0.2983, 0.2732, 0.9115], ["O", 0.1246, 0.2551, 0.9925], ["O", 0.1098, 0.8879, 0.8687], ["Sc", 0.9236, 0.708, 0.591], ["Sc", 0.271, 0.0379, 0.4988], ["Sc", 0.2364, 0.273, 0.8492], ["Sc", 0.7208, 0.8131, 0.7515], ["O", 0.1373, 0.1321, 0.8733], ["Si", 0.8336, 0.9635, 0.8329], ["O", 0.7119, 0.6986, 0.7039], ["N", 0.9773, 0.4661, 0.4909], ["Sc", 0.6825, 0.7642, 0.6414], ["Si", 0.4158, 0.3493, 0.9268], ["O", 0.033, 0.6068, 0.8834], ["N", 0.8066, 0.8689, 0.6041], ["O", 0.7066, 0.9755, 0.7219], ["O", 0.7583, 0.6274, 0.6048], ["O", 0.2002, 0.4416, 0.5242], ["O", 0.2284, 0.4291, 0.7257], ["O", 0.3263, 0.7714, 0.9154], ["Si", 0.4582, 0.6996, 0.5816], ["O", 0.8609, 0.096, 0.6501], ["O", 0.3216, 0.8692, 0.7661], ["N", 0.7946, 0.2991, 0.49], ["Sc", 0.5631, 0.9113, 0.8463], ["O", 0.3761, 0.4358, 0.9637], ["Sc", 0.6509, 0.3207, 0.657], ["Si", 0.9881, 0.6736, 0.7688], ["O", 0.5657, 0.0406, 0.5673], ["O", 0.0437, 0.5499, 0.7829], ["Sc", 0.5188, 0.1816, 0.7914], ["O", 0.0092, 0.876, 0.5601], ["O", 0.3013, 0.3624, 0.5913], ["Sc", 0.0419, 0.3838, 0.7455], ["O", 0.0423, 0.7605, 0.9518], ["O", 0.1215, 0.0097, 0.8031], ["Si", 0.2695, 0.5437, 0.699], ["O", 0.514, 0.6519, 0.8806], ["O", 0.4284, 0.5231, 0.7867], ["Si", 0.5979, 0.002, 0.69], ["Si", 0.459, 0.1389, 0.572], ["Sc", 0.9087, 0.2467, 0.883], ["N", 0.2768, 0.0082, 0.9384], ["O", 0.9472, 0.6816, 0.7212], ["O", 0.4383, 0.9824, 0.4792], ["O", 0.8595, 0.9055, 0.9795], ["O", 0.7463, 0.5437, 0.9434], ["O", 0.0706, 0.7851, 0.7807], ["Sc", 0.3485, 0.3235, 0.5239], ["Si", 0.4773, 0.7443, 0.9171], ["O", 0.3866, 0.2523, 0.8209], ["O", 0.4221, 0.8147, 0.556], ["Sc", 0.4143, 0.4648, 0.6316], ["O", 0.5685, 0.6423, 0.5549], ["O", 0.1273, 0.0742, 0.4525], ["Sc", 0.1774, 0.163, 0.9356], ["O", 0.0508, 0.2832, 0.6239], ["Si", 0.725, 0.3544, 0.7549], ["Sc", 0.0507, 0.7871, 0.5113], ["Sc", 0.1353, 0.7365, 0.9038], ["O", 0.0062, 0.9933, 0.6994], ["Sc", 0.0655, 0.6361, 0.6723], ["Sc", 0.819, 0.5385, 0.7096], ["Si", 0.7873, 0.7191, 0.8351], ["O", 0.413, 0.5571, 0.6969], ["O", 0.5209, 0.7156, 0.626], ["O", 0.0248, 0.2236, 0.5189], ["Sc", 0.3311, 0.365, 0.7716], ["O", 0.431, 0.2389, 0.7436], ["O", 0.8527, 0.6917, 0.7899], ["Sc", 0.8406, 0.12, 0.7093], ["O", 0.6939, 0.8797, 0.504], ["Sc", 0.0719, 0.1566, 0.6711], ["Sc", 0.9731, 0.178, 0.5766], ["Sc", 0.4161, 0.185, 0.6834], ["Si", 0.9288, 0.3277, 0.5124], ["O", 0.6222, 0.1347, 0.4584], ["Sc", 0.6937, 0.2958, 0.549], ["O", 0.2335, 0.5211, 0.6504], ["O", 0.242, 0.1782, 0.6705], ["N", 0.1177, 0.6213, 0.4602], ["O", 0.8283, 0.0835, 0.5609], ["O", 0.8912, 0.3453, 0.5625], ["O", 0.9358, 0.0542, 0.852], ["Si", 0.3592, 0.9195, 0.9052], ["O", 0.7007, 0.2377, 0.6062], ["N", 0.9169, 0.4028, 0.9679], ["O", 0.2881, 0.211, 0.478], ["O", 0.1116, 0.6357, 0.5421], ["O", 0.7746, 0.6049, 0.8633], ["O", 0.7849, 0.3694, 0.8877], ["O", 0.4859, 0.4226, 0.8905], ["N", 0.9199, 0.8846, 0.4712], ["Si", 0.452, 0.9063, 0.755], ["O", 0.2641, 0.4462, 0.856], ["O", 0.9852, 0.1811, 0.935], ["O", 0.476, 0.3398, 0.6669], ["O", 0.6542, 0.4748, 0.738], ["Sc", 0.9691, 0.9387, 0.6309], ["O", 0.6005, 0.1349, 0.6735], ["O", 0.1978, 0.6594, 0.7111], ["Si", 0.1113, 0.5373, 0.5053], ["N", 0.322, 0.1213, 0.5504], ["O", 0.666, 0.0992, 0.9779], ["O", 0.2423, 0.6741, 0.8413], ["N", 0.4373, 0.4258, 0.4836], ["O", 0.8566, 0.414, 0.7585], ["O", 0.5829, 0.465, 0.6112], ["O", 0.5111, 0.2547, 0.945], ["O", 0.6609, 0.2871, 0.792], ["O", 0.5253, 0.6872, 0.9595], ["Si", 0.0803, 0.0181, 0.851], ["Sc", 0.1967, 0.5183, 0.5864], ["O", 0.7061, 0.0157, 0.843], ["Sc", 0.5237, 0.5971, 0.7408], ["O", 0.0209, 0.5562, 0.6114], ["O", 0.4677, 0.9868, 0.712], ["O", 0.5361, 0.7888, 0.7483], ["O", 0.3967, 0.8621, 0.9906], ["O", 0.0167, 0.375, 0.8717], ["Sc", 0.5329, 0.9126, 0.5267], ["Sc", 0.6516, 0.4979, 0.8946], ["O", 0.0153, 0.7747, 0.6403], ["O", 0.3549, 0.6009, 0.5863], ["O", 0.6659, 0.7779, 0.816], ["O", 0.3438, 0.9357, 0.8551], ["Sc", 0.2453, 0.1913, 0.6068], ["O", 0.1604, 0.333, 0.7949], ["O", 0.9871, 0.2241, 0.7208], ["Sc", 0.9375, 0.4152, 0.6312], ["Sc", 0.2294, 0.8378, 0.8169], ["Sc", 0.7163, 0.0552, 0.6122], ["O", 0.513, 0.2586, 0.5496], ["O", 0.8634, 0.9489, 0.7828], ["O", 0.7091, 0.4762, 0.5442]]}, "structure_after_r2scan": {"lattice_angstrom": [[11.361, 0.0, 0.0], [0.0, 11.361, 0.0], [0.0, 0.0, 32.531]], "sites_fractional": [["Ge", 0.9842, 0.9889, 0.4318], ["Ge", 0.1965, 0.2082, 0.4302], ["Ge", 0.9923, 0.5244, 0.4324], ["Ge", 0.2039, 0.7454, 0.4404], ["Ge", 0.5043, 0.0392, 0.436], ["Ge", 0.7217, 0.2408, 0.4464], ["Ge", 0.4773, 0.4775, 0.4416], ["Ge", 0.7454, 0.8423, 0.456], ["Ge", 0.11, 0.3784, 0.3941], ["Ge", 0.3593, 0.1274, 0.389], ["Ge", 0.108, 0.8664, 0.3879], ["Ge", 0.3703, 0.6326, 0.4026], ["Ge", 0.6218, 0.377, 0.3963], ["Ge", 0.8614, 0.134, 0.3973], ["Ge", 0.624, 0.8969, 0.3961], ["Ge", 0.8447, 0.6498, 0.3942], ["Ge", 0.9922, 0.2483, 0.3499], ["Ge", 0.2445, 0.9907, 0.3478], ["Ge", 0.9898, 0.7362, 0.3467], ["Ge", 0.2516, 0.5028, 0.3526], ["Ge", 0.4987, 0.2522, 0.3497], ["Ge", 0.7513, 0.0064, 0.3495], ["Ge", 0.5007, 0.7522, 0.3542], ["Ge", 0.75, 0.4993, 0.3502], ["Ge", 0.125, 0.125, 0.3056], ["Ge", 0.375, 0.375, 0.3056], ["Ge", 0.125, 0.625, 0.3056], ["Ge", 0.375, 0.875, 0.3056], ["Ge", 0.625, 0.125, 0.3056], ["Ge", 0.875, 0.375, 0.3056], ["Ge", 0.625, 0.625, 0.3056], ["Ge", 0.875, 0.875, 0.3056], ["Ge", 0.0, 0.0, 0.2619], ["Ge", 0.25, 0.25, 0.2619], ["Ge", 0.0, 0.5, 0.2619], ["Ge", 0.25, 0.75, 0.2619], ["Ge", 0.5, 0.0, 0.2619], ["Ge", 0.75, 0.25, 0.2619], ["Ge", 0.5, 0.5, 0.2619], ["Ge", 0.75, 0.75, 0.2619], ["Ge", 0.125, 0.375, 0.2183], ["Ge", 0.375, 0.125, 0.2183], ["Ge", 0.125, 0.875, 0.2183], ["Ge", 0.375, 0.625, 0.2183], ["Ge", 0.625, 0.375, 0.2183], ["Ge", 0.875, 0.125, 0.2183], ["Ge", 0.625, 0.875, 0.2183], ["Ge", 0.875, 0.625, 0.2183], ["Ge", 0.0, 0.25, 0.1746], ["Ge", 0.25, 0.0, 0.1746], ["Ge", 0.0, 0.75, 0.1746], ["Ge", 0.25, 0.5, 0.1746], ["Ge", 0.5, 0.25, 0.1746], ["Ge", 0.75, 0.0, 0.1746], ["Ge", 0.5, 0.75, 0.1746], ["Ge", 0.75, 0.5, 0.1746], ["Ge", 0.125, 0.125, 0.131], ["Ge", 0.375, 0.375, 0.131], ["Ge", 0.125, 0.625, 0.131], ["Ge", 0.375, 0.875, 0.131], ["Ge", 0.625, 0.125, 0.131], ["Ge", 0.875, 0.375, 0.131], ["Ge", 0.625, 0.625, 0.131], ["Ge", 0.875, 0.875, 0.131], ["Ge", 0.0032, 0.0065, 0.0868], ["Ge", 0.2568, 0.2488, 0.0847], ["Ge", 0.0052, 0.4943, 0.0826], ["Ge", 0.2448, 0.7513, 0.0868], ["Ge", 0.5001, 0.998, 0.0879], ["Ge", 0.7467, 0.2562, 0.0875], ["Ge", 0.5011, 0.4953, 0.0854], ["Ge", 0.7542, 0.7439, 0.0888], ["Ge", 0.1553, 0.3808, 0.0353], ["Ge", 0.3854, 0.1218, 0.0406], ["Ge", 0.1218, 0.8827, 0.0416], ["Ge", 0.3568, 0.6082, 0.0456], ["Ge", 0.6296, 0.3717, 0.0378], ["Ge", 0.877, 0.1383, 0.0452], ["Ge", 0.6269, 0.8672, 0.0482], ["Ge", 0.8753, 0.6303, 0.0411], ["Ge", 0.9499, 0.2622, 0.9863], ["Ge", 0.2784, 0.9764, 0.9985], ["Ge", 0.9607, 0.7967, 0.0002], ["Ge", 0.2481, 0.5201, 0.9846], ["Ge", 0.5481, 0.2023, 0.996], ["Ge", 0.7519, 0.9991, 0.01], ["Ge", 0.4785, 0.7521, 0.012], ["Ge", 0.7781, 0.4848, 0.9963], ["O", 0.7354, 0.4421, 0.6651], ["Sc", 0.08, 0.5103, 0.8415], ["O", 0.1911, 0.8493, 0.4844], ["Sc", 0.3549, 0.5555, 0.8571], ["Sc", 0.795, 0.5904, 0.4929], ["O", 0.3845, 0.1347, 0.6199], ["O", 0.7009, 0.2532, 0.7204], ["Sc", 0.8808, 0.5014, 0.9097], ["Si", 0.6532, 0.5665, 0.5736], ["O", 0.6963, 0.6946, 0.4626], ["O", 0.5936, 0.9129, 0.6534], ["O", 0.0476, 0.0951, 0.6146], ["O", 0.4781, 0.9911, 0.7922], ["O", 0.8632, 0.714, 0.5268], ["O", 0.8274, 0.8365, 0.8571], ["Sc", 0.0038, 0.9272, 0.7595], ["O", 0.9355, 0.5163, 0.6963], ["Sc", 0.8155, 0.9069, 0.5412], ["N", 0.4884, 0.8914, 0.9094], ["O", 0.2849, 0.2648, 0.9131], ["O", 0.1112, 0.2608, 0.9943], ["O", 0.089, 0.8967, 0.875], ["Sc", 0.926, 0.7035, 0.5878], ["Sc", 0.2586, 0.0329, 0.4952], ["Sc", 0.2114, 0.2813, 0.8505], ["Sc", 0.6954, 0.8155, 0.7543], ["O", 0.1154, 0.1371, 0.8749], ["Si", 0.8088, 0.9668, 0.8355], ["O", 0.7055, 0.705, 0.7059], ["N", 0.9591, 0.4698, 0.4914], ["Sc", 0.6674, 0.7556, 0.6421], ["Si", 0.3996, 0.3378, 0.9311], ["O", 0.0017, 0.6102, 0.8842], ["N", 0.7637, 0.8615, 0.6005], ["O", 0.6743, 0.9761, 0.7259], ["O", 0.7619, 0.61, 0.6036], ["O", 0.1892, 0.4566, 0.5223], ["O", 0.1689, 0.4181, 0.7202], ["O", 0.3052, 0.7761, 0.9203], ["Si", 0.4444, 0.6944, 0.5865], ["O", 0.8199, 0.0788, 0.6558], ["O", 0.2936, 0.8588, 0.7694], ["N", 0.7719, 0.2949, 0.496], ["Sc", 0.5367, 0.9192, 0.849], ["O", 0.3629, 0.4107, 0.9719], ["Sc", 0.6423, 0.2939, 0.6591], ["Si", 0.9603, 0.6892, 0.7777], ["O", 0.542, 0.0386, 0.5677], ["O", 0.0088, 0.5585, 0.7837], ["Sc", 0.4767, 0.1817, 0.7885], ["O", 0.9906, 0.8689, 0.5624], ["O", 0.2619, 0.3452, 0.5843], ["Sc", 0.0011, 0.3952, 0.7475], ["O", 0.0264, 0.7495, 0.955], ["O", 0.0955, 0.0078, 0.8061], ["Si", 0.2412, 0.5178, 0.6933], ["O", 0.4884, 0.6529, 0.8848], ["O", 0.3933, 0.5201, 0.7983], ["Si", 0.5684, 0.9947, 0.6922], ["Si", 0.4312, 0.1307, 0.5727], ["Sc", 0.875, 0.2503, 0.887], ["N", 0.2579, 0.0105, 0.9429], ["O", 0.9468, 0.7487, 0.7323], ["O", 0.428, 0.9748, 0.4806], ["O", 0.8529, 0.904, 0.9827], ["O", 0.7255, 0.5473, 0.9483], ["O", 0.0431, 0.7846, 0.7996], ["Sc", 0.3243, 0.3252, 0.5209], ["Si", 0.4558, 0.7489, 0.9204], ["O", 0.3522, 0.2649, 0.8177], ["O", 0.3998, 0.8147, 0.5656], ["Sc", 0.4093, 0.4206, 0.6128], ["O", 0.5674, 0.6735, 0.5584], ["O", 0.1115, 0.0797, 0.4523], ["Sc", 0.1576, 0.1634, 0.9372], ["O", 0.969, 0.3011, 0.6375], ["Si", 0.6871, 0.3478, 0.7587], ["Sc", 0.0315, 0.7941, 0.509], ["Sc", 0.1109, 0.7359, 0.9045], ["O", 0.984, 0.0175, 0.7094], ["Sc", 0.0199, 0.667, 0.6796], ["Sc", 0.7665, 0.5358, 0.7146], ["Si", 0.7551, 0.7231, 0.8389], ["O", 0.3668, 0.5146, 0.718], ["O", 0.5043, 0.6911, 0.6318], ["O", 0.9955, 0.2444, 0.5326], ["Sc", 0.2964, 0.379, 0.7672], ["O", 0.3938, 0.2449, 0.7402], ["O", 0.8188, 0.6924, 0.7933], ["Sc", 0.8209, 0.1094, 0.7154], ["O", 0.6725, 0.8975, 0.5027], ["Sc", 0.0425, 0.1734, 0.6755], ["Sc", 0.9107, 0.207, 0.5874], ["Sc", 0.3863, 0.1922, 0.6804], ["Si", 0.9015, 0.3429, 0.5179], ["O", 0.6033, 0.1405, 0.4599], ["Sc", 0.6538, 0.3259, 0.5507], ["O", 0.2605, 0.4818, 0.6457], ["O", 0.2128, 0.192, 0.6667], ["N", 0.096, 0.631, 0.4623], ["O", 0.831, 0.0578, 0.5715], ["O", 0.854, 0.3798, 0.5659], ["O", 0.911, 0.0566, 0.8553], ["Si", 0.3377, 0.9228, 0.9093], ["O", 0.6998, 0.2318, 0.6028], ["N", 0.9, 0.4063, 0.9708], ["O", 0.2742, 0.2111, 0.4771], ["O", 0.079, 0.6365, 0.5451], ["O", 0.7441, 0.6095, 0.8676], ["O", 0.7527, 0.3728, 0.8932], ["O", 0.4593, 0.4248, 0.8967], ["N", 0.9045, 0.8927, 0.4707], ["Si", 0.4233, 0.8994, 0.7574], ["O", 0.2239, 0.4484, 0.8678], ["O", 0.9651, 0.1859, 0.9376], ["O", 0.4716, 0.3352, 0.6598], ["O", 0.6123, 0.4706, 0.745], ["Sc", 0.9319, 0.9517, 0.6206], ["O", 0.5665, 0.1245, 0.6724], ["O", 0.1811, 0.6453, 0.6956], ["Si", 0.089, 0.5437, 0.5062], ["N", 0.3006, 0.1052, 0.5489], ["O", 0.6594, 0.098, 0.9803], ["O", 0.2176, 0.6769, 0.849], ["N", 0.4452, 0.4171, 0.4883], ["O", 0.8157, 0.4124, 0.763], ["O", 0.5812, 0.4561, 0.5934], ["O", 0.5011, 0.2446, 0.9459], ["O", 0.6219, 0.2782, 0.795], ["O", 0.507, 0.6896, 0.962], ["Si", 0.0558, 0.0217, 0.8539], ["Sc", 0.1822, 0.517, 0.5881], ["O", 0.6816, 0.0192, 0.8455], ["Sc", 0.4804, 0.5904, 0.7525], ["O", 0.02, 0.5682, 0.6191], ["O", 0.4382, 0.9778, 0.7142], ["O", 0.5099, 0.7828, 0.7516], ["O", 0.3879, 0.8682, 0.995], ["O", 0.9784, 0.3787, 0.8729], ["Sc", 0.5132, 0.899, 0.5302], ["Sc", 0.6249, 0.5041, 0.9007], ["O", 0.9654, 0.7904, 0.6413], ["O", 0.3515, 0.5844, 0.5819], ["O", 0.6344, 0.7823, 0.8203], ["O", 0.3224, 0.9409, 0.8592], ["Sc", 0.2109, 0.173, 0.6026], ["O", 0.1328, 0.3594, 0.7985], ["O", 0.9524, 0.2402, 0.7242], ["Sc", 0.8885, 0.4504, 0.633], ["Sc", 0.207, 0.8401, 0.8228], ["Sc", 0.6869, 0.0373, 0.6126], ["O", 0.4787, 0.2634, 0.5587], ["O", 0.8376, 0.9514, 0.7856], ["O", 0.6943, 0.5056, 0.5311]]}, "definitions": "The barrier for holes is the channel's valence edge less the insulator's, and that for electrons is the insulator's conduction edge less the channel's. By our own rule, the glass's valence edge passes over one filled level for every 20 anions, which in oxides usually puts it 0.2 to 0.7 eV under the highest, and with nitrogen can put it further. Its conduction edge passes over up to as many empty levels that are spread over fewer than ten atoms.", "run_times": ["r²SCAN and HSE06 on the channel's crystal in our DFT code (8 atoms): 44 s on 16 vCPUs (Intel Xeon).", "melt, quench and vibrations of the glass with PET-MAD, 6 runs (113 atoms): 1,718 to 2,060 s each on 4 vCPUs (AMD EPYC).", "r²SCAN relaxation of the glass in our DFT code, 6 runs (113 atoms): 241 to 870 s each on 16 vCPUs (Intel Xeon).", "levels of the glass in our DFT code, once with HSE06 and twice with dielectric-dependent PBE0, 6 runs (113 atoms): 326 to 711 s each on 16 vCPUs (AMD EPYC, Intel Xeon).", "melt and quench of the insulator on the channel with PET-MAD, 10 runs (242 atoms): 646 to 1,311 s each on 16 vCPUs (AMD EPYC, Intel Xeon).", "r²SCAN relaxation of the stack in our DFT code, 10 runs (242 atoms): 276 to 660 s each on 16 vCPUs (Intel Xeon)."]}